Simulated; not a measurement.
{"reaction": "AlMe3(C2H4) → AlMe3 + C2H4", "what": "Loss of C2H4 from (ethylene)trimethylaluminium as a neutral molecule, in the gas", "ligands": {"Me": "methyl", "C2H4": "ethylene"}, "about": "Each species is calculated as one uncharged molecule in vacuum, in its lowest form found, whatever its form in a real solid, liquid or vapour. Molecules are chosen to fill series, and some have never been made.", "series": ["Loss of C2H4 from MMe3(C2H4) as a neutral molecule, in the gas", "Loss of L from AlMe3L as a neutral molecule, in the gas", "Loss of C2H4 from Al(C2H4)Z3 as a neutral molecule, in the gas"], "method": {"program": "The DFT code, in Gaussian basis sets, with all electrons and scalar relativity (X2C).", "structures": "Shapes, conformers and spins were searched with the learned potential OrbMol-v2. The lowest few of each spin were then relaxed in PBE0-D3(BJ), which also gave the harmonic vibrations. That used x2c-TZVPPall on C and H, and the energies' basis on other atoms.", "energies": "Single points on those structures, each with a search for lower electronic states, in x2c-TZVPPall (quadruple zeta from K on) with added diffuse functions, and with no counterpoise correction. Open shells are unrestricted, and so is a singlet where that lowers it. Each species has the spin that is lowest in ωB97M-V, which is the main method. ωB97M(2) is a double hybrid.", "CCSD(T)": "On restricted Hartree–Fock orbitals, in x2c-TZVPPall, plus MP2's change on going to x2c-QZVPPall with added diffuse functions. Hf to Hg instead have cc-pwCVTZ-PP and cc-pwCVQZ-PP, with core potentials. The valence is correlated, with any shells just under it, and the rest is frozen. It isn't extrapolated to a complete basis.", "thermal_terms": "An ideal gas at 1 bar, of rigid rotors with PBE0-D3(BJ)'s unscaled harmonic vibrations. The entropy of modes under about 100 cm⁻¹ is damped by Grimme's formula. Only one conformer counts, so entropies and free energies of floppy molecules are rough. All the methods share these terms, and the spin–orbit shift.", "charges_and_bond_orders": "Intrinsic charges and spin populations come from the DFT code's own form of intrinsic atomic orbitals, and bond orders are Wiberg–Mayer indices in similar orbitals.", "spin_orbit_coupling": "Only degenerate radicals' first-order lowering is counted, from their PBE0 orbitals, or for a free atom from the DFT code's built-in PBE atom."}, "check_against_measurements": "On 25 measured binding enthalpies of neutral ligands (mostly CO on transition metals, and amines and ethers on group 13), ωB97M-V is off by a mean of 13 kJ/mol (12%), and misses the marks that were set beforehand. Its changes between like molecules are 52% off, and 23 of the 27 clear ones have the right sign. The other methods' mean errors are PBE0-D3(BJ) 14% (a miss), r²SCAN-D4 17% (a miss), ωB97M(2) 27% (a miss), CCSD(T) 9.9% on 18. CCSD(T)'s leaves out 2 cases with a free Cu atom or opposed spins, withheld by a rule made after this check showed that such values can be far off.", "check_of_the_search": "Of 139 random reactions that were searched again, with 2.5 times the effort and other random starts, 0 of 263 species and 2 of 32 saddles came out over 4 kJ/mol lower. The largest fall in a barrier was 41 kJ/mol (13%). The reaction enthalpies moved by a mean of 0.1 kJ/mol (0.04%). That leaves out 1 whose repeat hadn't ended.", "products_less_reactants": {"enthalpy_at_298_K_kJ_per_mol": {"ωB97M-V": 32.4, "PBE0-D3(BJ)": 34.6, "r²SCAN-D4": 34.7, "ωB97M(2)": 29.6, "CCSD(T)": 29.2}, "agreement": "The 5 values agree on its sign. They span 5 kJ/mol, or 17% of ωB97M-V's.", "its_parts_kJ_per_mol": {"ωB97M-V electronic energy": 38.9, "spin–orbit shift": 0.0, "PBE0-D3(BJ) zero-point energy": -8.0, "heating to 298 K": 1.5}, "PBE0-D3(BJ)_entropy_at_298_K_J_per_mol_K": 141, "ωB97M-V_Gibbs_energy_at_1_bar_kJ_per_mol": {"298 K": -10, "500 K": -37, "700 K": -63}, "D3(BJ)_dispersion's_part_of_PBE0's_value_kJ_per_mol": 13.8}, "the_broken_bond_in_PBE0-D3(BJ)": {"ligand": "C2H4", "binds": "not bonded to the centre", "distances_Å": {"Al–C": [2.636, 2.636]}, "sum_of_those_bonds'_orders": 0.24, "ligand's_intrinsic_charge_e": 0.12, "ligand's_Bader_charge_e": 0.01, "electronic_energy_to_part_the_unrelaxed_fragments_kJ_per_mol": 51, "their_relaxation_afterwards_kJ_per_mol": {"the rest": -9, "the ligand": 0}}, "ceilings_on_the_rate": {"method": "A rough ceiling, as no path was searched: the equilibrium constant, times the rate at which the two products would rejoin if every collision of hard spheres 5 Å across did so, and at most kT/h. A barrier to rejoining, a change of spin or the need to line up makes the real rate lower, perhaps by powers of ten. It's the forward rate alone, in the high-pressure limit, so a small molecule at a reactor's pressure can be far slower, and a surface far faster. The rates aren't checked against measurements, and an error of 10 kJ/mol changes one 8-fold at 300 °C. The methods share their entropies, whose error can be tenfold too, and isn't in the spread.", "200 °C": "In every method it's at the cap that kT/h sets, 10^13.0 per s, so the energies don't limit it.", "300 °C": "In every method it's at the cap that kT/h sets, 10^13.1 per s, so the energies don't limit it.", "400 °C": "In every method it's at the cap that kT/h sets, 10^13.1 per s, so the energies don't limit it."}, "species": [{"species": "AlMe3(C2H4)", "name": "(ethylene)trimethylaluminium", "formula": "C5H13Al", "spin": "singlet", "starts_relaxed": {"by the learned potential": 48, "by DFT, until clearly higher": 1}, "in_PBE0-D3(BJ)": {"bonds_to_the_centre": [{"ligand": "Me", "count": 3, "distances_Å": {"Al–C": 1.968}, "bond_order": 0.81, "relaxed_force_constant_N_per_m": 217, "ligand's_intrinsic_charge_e": -0.41}, {"ligand": "C2H4", "count": 1, "binds": "not bonded to the centre", "distances_Å": {"Al–C": [2.636, 2.636]}, "sum_of_those_bonds'_orders": 0.24, "ligand's_intrinsic_charge_e": 0.12}], "angles_degrees": {"C–Al–C": [117, 119]}, "centre's_charge_e": {"intrinsic": 1.1, "Bader": 2.31}, "dipole_moment_D": 2.22, "highest_filled_level_eV": -7.18, "orbital_gap_eV": 6.14, "zero_point_energy_kJ_per_mol": 419.4, "entropy_at_298_K_J_per_mol_K": 434, "strongest_harmonic_infrared_bands_[cm⁻¹,km/mol]": [[710, 166], [743, 222], [1017, 108], [1214, 91], [3113, 58]], "atoms_Å": "Al 0.000 0.000 0.000; C -1.006 1.263 1.126; H -0.688 1.252 2.173; H -0.848 2.286 0.767; H -2.086 1.091 1.104; C -0.740 -0.502 -1.757; H -0.285 -1.409 -2.163; H -1.824 -0.641 -1.754; H -0.528 0.301 -2.473; C 1.955 -0.117 0.229; H 2.422 0.727 -0.291; H 2.381 -1.026 -0.206; H 2.278 -0.060 1.271; C -0.102 -2.042 1.664; C -1.184 -2.177 0.898; H -0.103 -1.401 2.538; H 0.812 -2.585 1.458; H -1.192 -2.835 0.039; H -2.104 -1.651 1.122"}}, {"species": "AlMe3", "name": "trimethylaluminium (TMA)", "formula": "C3H9Al", "spin": "singlet", "starts_relaxed": {"by the learned potential": 16, "by DFT, until clearly higher": 1}, "in_PBE0-D3(BJ)": {"bonds_to_the_centre": [{"ligand": "Me", "count": 3, "distances_Å": {"Al–C": 1.957}, "bond_order": 0.82, "relaxed_force_constant_N_per_m": 226, "ligand's_intrinsic_charge_e": -0.39}], "angles_degrees": {"C–Al–C": [119, 120, 121]}, "centre's_charge_e": {"intrinsic": 1.19, "Bader": 2.3}, "dipole_moment_D": 0.01, "highest_filled_level_eV": -7.54, "orbital_gap_eV": 7.11, "zero_point_energy_kJ_per_mol": 277.2, "entropy_at_298_K_J_per_mol_K": 356, "strongest_harmonic_infrared_bands_[cm⁻¹,km/mol]": [[710, 88], [755, 318], [1215, 91], [3097, 34], [3124, 45]], "atoms_Å": "Al 0.000 0.000 0.000; C -1.890 -0.506 -0.038; H -2.042 -1.444 0.507; H -2.235 -0.693 -1.060; H -2.550 0.240 0.410; C 0.627 1.535 1.042; H -0.177 2.063 1.559; H 1.144 2.259 0.404; H 1.358 1.224 1.796; C 1.309 -1.064 -0.994; H 1.976 -1.596 -0.306; H 0.851 -1.812 -1.645; H 1.955 -0.432 -1.612"}}, {"species": "C2H4", "name": "ethylene", "formula": "C2H4", "smiles": "C=C", "spin": "singlet"}], "notes_on_the_results": {"remarks": ["In the lowest form found, C2H4 is only loosely held, over 1.3 times the sum of the covalent radii from the centre."]}, "run_times": ["search over shapes, conformers and spins, with the learned potential OrbMol-v2, 3 runs (6 to 19 atoms): 14 to 92 s each on 4 vCPUs (AMD EPYC, Intel Xeon).", "PBE0-D3(BJ) relaxations and vibrations, in the DFT code (19 atoms): 86 s on 8 vCPUs (AMD EPYC).", "single points in four functionals, with PBE0's charges and bond orders, in the DFT code (19 atoms): 73 s on 8 vCPUs (AMD EPYC).", "PBE0-D3(BJ) relaxations and vibrations, in the DFT code, 2 runs (6 to 13 atoms): 10 to 23 s each on 4 vCPUs (AMD EPYC).", "single points in four functionals, with PBE0's charges and bond orders, in the DFT code, 2 runs (6 to 13 atoms): 17 to 45 s each on 4 vCPUs (AMD EPYC).", "CCSD(T) in a triple-zeta basis, and MP2 in a quadruple-zeta one, in the DFT code, 2 runs (13 to 19 atoms): 12 to 154 s each on 16 vCPUs (AMD EPYC).", "CCSD(T) in a triple-zeta basis, and MP2 in a quadruple-zeta one, in the DFT code (6 atoms): 5 s on 4 vCPUs (AMD EPYC).", "PBE0-D3(BJ) single points of the two unrelaxed fragments, in the DFT code (13 atoms): 7 s on 4 vCPUs (AMD EPYC)."]}